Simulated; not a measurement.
{"formula": "YNiPuO6", "space_group": "P-31c", "property": "electric field gradients and quadrupole couplings", "method": {"name": "r²SCAN+U (U = 2.4 eV on Ni and 1 eV on Pu)", "program": "our DFT code", "known_error": "In our tests on 74 crystals, none a known magnet or with a U, 83 quadrupole couplings lay typically 10% from the measured ones, but small ones can be far off, and in four salts with nearly degenerate d orbitals Fe's Mössbauer splittings were mostly 1.6 to 3 times too large."}, "notes": ["The gradients are for atoms at rest. Vzz is the tensor's principal value of largest size. A coupling is the size of eQVzz/h, for the isotope's tabulated quadrupole moment Q (Stone, IAEA, INDC(NDS)-0833, 2021).", "Spin–orbit coupling is left out, which can move the gradients at and beside Pu. In our tests it moved some heavy elements' by next to nothing, and Bi's in Bi₂Se₃ by over half.", "The gradient at Ni is less sure than the known error says. In our repeats of gradients over 0.3 × 10²¹ V/m² that passed our other checks, our DFT code's and VASP's sizes differed by over a quarter at 17 of 48 sites of Ni and 12 of 44 of Ir, against 4% of all others.", "The gradients are those of the magnetic state, whose order, uneven filling of the orbitals or slight distortion can give a site a gradient or an asymmetry that the structure's symmetry forbids. Where it makes a site's atoms differ, the largest is given. An NQR line leaves out the hyperfine field of that order, which would split it.", "The remaining notes are on the crystal's structure and ground state.", "In our tests on oxides, the gap in r²SCAN with a U missed measured ones by 0.5 eV on average, and was about as often too wide as too narrow.", "With spin–orbit coupling a gap in r²SCAN+U is usually too narrow, so it needn't be nearer the real one than the gap without.", "r²SCAN+U can choose the wrong magnetic order, or give one to a crystal that really has none."], "caution": "Some of these results are doubtful; see the notes after them.", "structure": {"cell": {"a": 5.217, "c": 9.931}, "sites": [["Y", "2b", 0, 0, 0], ["Ni", "2c", "1/3", "2/3", 0.25], ["Pu", "2d", "2/3", "1/3", 0.25], ["O", "12i", 0.0085, 0.3547, 0.6373]], "relaxed_in": "r²SCAN+U (U = 2.4 eV on Ni and 1 eV on Pu)", "starting_structure": "a calculated one from the Alexandria database"}, "values": {"sites": {"Y": {"Vzz_1e21_V_per_m2": -3.17, "asymmetry": 0.0}, "Ni": {"Vzz_1e21_V_per_m2": -0.82, "asymmetry": 0.0, "isotope": "61Ni", "quadrupole_coupling_size_MHz": 3.23, "highest_NQR_line_MHz": 1.61}, "Pu": {"Vzz_1e21_V_per_m2": null}, "O": {"Vzz_1e21_V_per_m2": 4.42, "asymmetry": 0.99, "isotope": "17O", "quadrupole_coupling_size_MHz": 2.73, "highest_NQR_line_MHz": 0.725}}}, "ground_state": {"method": "r²SCAN+U", "program": "our DFT code", "energy_above_hull_meV_per_atom": 126, "magnetic_order": "antiferromagnetic"}, "notes_on_the_results": {"notes": ["In 10²¹ V/m², Vzz comes out as +3.9 (asymmetry 0.00) at Pu. That isn't given as a value, since the f shell may be partly filled, and this calculation can't be relied on for which of its orbitals are filled.", "By Löwdin's projections, O's p orbital along the axis of Vzz holds 1.51 electrons, and the two across it 1.64 each on average. These counts move charge from anions to cations, so they compare only between sites with like neighbours, and to about 0.03 electron. In our tests an imbalance of under 0.2 electron followed the gradient poorly.", "Where the asymmetry is near 1, Vzz's sign and axis say little.", "The remaining notes are on the crystal's structure and ground state.", "The ground state's moments on plutonium are the spins alone, without the orbital moments that spin–orbit coupling brings. The real moments on plutonium, and their order, may be quite different, or they may vanish.", "The electrons with a U may settle in several states, and this is the lowest that a search found in this cell."]}, "run_times": {"this_property": ["Our DFT code, r²SCAN+U single point with electric field gradients (18 atoms, 196 k-points, spin-polarised): 34 s on 16 vCPUs (Intel Xeon).", "Our DFT code, r²SCAN+U single point (18 atoms, 196 k-points, spin-polarised): 65 s on 16 vCPUs (Intel Xeon).", "Together these used 26 vCPU-minutes."]}}